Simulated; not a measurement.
{"formula": "BaCuSF", "space_group": "P4/nmm", "property": "relaxed structure and ground state", "method": {"name": "PBEsol", "program": "dft", "in_general": "The crystal is relaxed with density functional theory in a plane-wave PAW code, using PBEsol, a GGA functional, with spin. DFT starts from a learned potential's guess (PET-MAD or PET-OMat) where that lies near the starting structure, and from the starting structure too where the guess goes far. A few collinear magnetic orders are tried wherever a moment survives, and the relaxation keeps the starting symmetry unless such an order lowers it. All this is at 0 K, for perfectly ordered crystals, without zero-point energy, spin–orbit coupling, a Hubbard U or long-range dispersion forces."}, "values": {"volume_Å3_per_atom": 18.24, "density_g_per_cm3": 5.73, "formation_energy_eV_per_atom": -2.099, "band_gap_eV": 1.48, "least_direct_gap_eV": 1.48, "magnetic_order": "none"}, "structure": {"origin_choice": 2, "cell": {"a": 4.035, "c": 8.962}, "sites": [["Ba", "2c", 0.25, 0.25, 0.3197], ["Cu", "2a", 0.75, 0.25, 0], ["S", "2c", 0.25, 0.25, 0.8562], ["F", "2b", 0.75, 0.25, 0.5]], "relaxed_in": "PBEsol", "starting_structure": "a calculated one from the Materials Project", "before_relaxation": {"space_group": "P4/nmm", "origin_choice": 2, "cell": {"a": 4.13, "c": 9.106}, "sites": [["Ba", "2c", 0.25, 0.25, 0.3199], ["Cu", "2a", 0.75, 0.25, 0], ["S", "2c", 0.25, 0.25, 0.8565], ["F", "2b", 0.75, 0.25, 0.5]]}}, "notes_on_the_results": {"notes": ["Relaxed BaCuSF: space group P4/nmm, 8 atoms in the primitive cell, 18.24 Å³ per atom, 5.73 g/cm³", "Neighbours: Ba has 4 F at 2.58 Å and 4 S at 3.26 Å [BaF₄S₄ square antiprism]. Cu has 4 S at 2.39 Å and 4 Cu at 2.85 Å [CuS₄ tetrahedron, angles 107 to 115°]. S has 4 Cu at 2.39 Å and 4 Ba at 3.26 Å. F has 4 Ba at 2.58 Å. The shortest Ba–Cu distance is 3.50 Å.", "Formation energy: −2.099 eV per atom, from bcc Ba (space group Im-3m), fcc Cu (space group Fm-3m), orthorhombic S₈ (space group Fddd) and F₂ molecules.", "Magnetism: no moments survive from a start with parallel spins.", "Band gap (PBEsol): 1.48 eV, direct, at Γ."]}, "run_times": {"this_calculation": ["PBEsol single point, 2 runs (8 atoms): 5 s (64 k-points, spin-polarised) and 5 s (294 k-points) on 4 vCPUs (AMD EPYC).", "PBEsol relaxation (8 atoms, 64 k-points, 6 steps): 7 s on 4 vCPUs (AMD EPYC).", "PBEsol single point with band energies, 2 runs (8 atoms, 64 k-points): 4 s (bands at 3 k-points) and 7 s (bands at 63 k-points) on 4 vCPUs (AMD EPYC).", "Together these used 1.9 vCPU-minutes."]}}